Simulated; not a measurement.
{"formula": "K3ScNb2O8", "space_group": "P-3m1", "property": "spin–orbit splittings at the band edges", "method": {"name": "r²SCAN with spin–orbit coupling", "program": "dft", "known_error": "In our tests on 11 semiconductors with no atom heavier than tellurium, r²SCAN's split-off energies were typically 5% under the measured ones (in Carrier and Wei, arXiv:cond-mat/0403409), while its gaps are usually too narrow, and its spin splittings have had only one test against measurement (Sakano et al., arXiv:1205.3005)."}, "notes": ["The bands, and so the gap, were made self-consistent with spin–orbit coupling, with no atom moved.", "The crystal has an inversion, which with time reversal keeps every level twofold, so no band's spins are split.", "The remaining notes are on the crystal's structure and ground state.", "In a wide-gap oxide of Ti, V, Nb, Ta, Mo or W, the gap in r²SCAN is typically 0 to 15% below the measured edge of absorption, by our tests."], "values": {"r²SCAN_gap_without_the_coupling_eV": 4.44, "r²SCAN_gap_with_the_coupling_eV": 4.42, "valence_top_at": "M", "conduction_bottom_at": "Γ", "valence_spin_splitting_meV": 0, "valence_spin_splitting_coefficient_α_eV_Å": 0, "conduction_spin_splitting_meV": 0, "conduction_spin_splitting_coefficient_α_eV_Å": 0}, "structure": {"cell": {"a": 5.929, "c": 7.502}, "sites": [["K", "1a", 0, 0, 0], ["K", "2d", "1/3", "2/3", 0.3352], ["Sc", "1b", 0, 0, 0.5], ["Nb", "2d", "1/3", "2/3", 0.7641], ["O", "2d", "1/3", "2/3", 1.0029], ["O", "6i", 0.1649, 0.8351, 0.6694]], "relaxed_in": "r²SCAN", "starting_structure": "a calculated one from the Alexandria database"}, "ground_state": {"method": "r²SCAN", "program": "dft", "energy_above_hull_meV_per_atom": 40, "magnetic_order": "none"}, "notes_on_the_results": {"notes": ["Without the coupling, neither edge is a threefold level that lies clear of the other bands, so no split-off energy is given."]}, "run_times": {"this_property": ["r²SCAN+SOC single point with band energies (14 atoms, 48 k-points, with a search for the band edges over many further k-points): 11 s on 16 vCPUs (Intel Xeon)."]}}